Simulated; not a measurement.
{"formula": "BaAu4In2", "space_group": "I4/mcm", "property": "plasma frequency and Fermi velocity", "method": {"name": "r²SCAN", "program": "The DFT code and BoltzTraP2 26.3.1", "known_error": "In our tests on 28 metals, its plasma frequencies missed the measured ones by 13% in the median and were mostly too high, most of all in the magnets Fe and FeSn, at 1.7 and 2.6 times the measured."}, "notes": ["BoltzTraP2 interpolated the bands from 2728 irreducible k-points. The sums over the Fermi surface are at 300 K, without spin–orbit coupling. The plasma frequency is Drude's, unscreened. All electrons are taken to have one mean free path λ, which isn't calculated. Correlations that make electrons heavier are left out."], "values": {"plasma_frequency_eV": 5.15, "rms_fermi_velocity_1e5_m_per_s": 7.51, "resistivity_times_mean_free_path_1e-16_ohm_m2": 15.0, "lowest_plasma_frequency_eV": 4.53, "highest_plasma_frequency_eV": 6.19, "resistivity_times_mean_free_path_along_best_axis_1e-16_ohm_m2": 9.74, "resistivity_times_mean_free_path_along_worst_axis_1e-16_ohm_m2": 20.4}, "structure": {"cell": {"a": 8.817, "c": 8.456}, "sites": [["Ba", "4a", 0, 0, 0.25], ["Au", "16l", 0.149, 0.649, 0.1647], ["In", "8h", 0.3542, 0.8542, 0]], "relaxed_in": "r²SCAN", "starting_structure": "a calculated one from the Alexandria database"}, "ground_state": {"method": "r²SCAN", "program": "dft", "energy_above_hull_meV_per_atom": 47, "magnetic_order": "none"}, "notes_on_the_results": {"notes": ["The plasma frequency is 4.53 eV in the ab plane and 6.19 along c, with a root mean square of 5.15. On their own k-mesh, these sums have 0.42 states per eV and atom at the Fermi level.", "The resistivity times λ is 20.4 × 10⁻¹⁶ Ω m² in the ab plane and 9.74 along c, with a harmonic mean of 15.0."]}, "run_times": {"this_property": ["r²SCAN single point with band energies, 15 runs (14 atoms, 192 k-points): from 14 s (bands at 30 k-points) to 3.2 min (bands at 682 k-points) on 16 vCPUs, summing to 23 min.", "BoltzTraP2, band interpolation and Boltzmann transport, 6 runs (14 atoms, 6 bands): from 6 s (30 irreducible k-points) to 65 s (2,728 irreducible k-points) on 4 vCPUs (AMD EPYC), summing to 1.8 min.", "Together these used 6.2 vCPU-hours."]}}